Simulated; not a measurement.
{"formula": "PbMnO3", "space_group": "C2/c", "property": "electric field gradients and quadrupole couplings", "method": {"name": "r²SCAN+U (U = 1.7 eV on Mn)", "program": "dft", "known_error": "In our tests on 74 crystals, none a known magnet or with a U, 83 quadrupole couplings lay typically 10% from the measured ones, but small ones can be far off, and in four salts with nearly degenerate d orbitals Fe's Mössbauer splittings were mostly 1.6 to 3 times too large."}, "notes": ["The gradients are for atoms at rest. Vzz is the tensor's principal value of largest size. A coupling is the size of eQVzz/h, for the isotope's tabulated quadrupole moment Q (Stone, IAEA, INDC(NDS)-0833, 2021). A site's number counts its element's sites in the structure's order.", "Spin–orbit coupling is left out, which can move the gradients at and beside Pb. In our tests it moved some heavy elements' by next to nothing, and Bi's in Bi₂Se₃ by over half.", "We haven't compared a gradient at Pb1 and Pb2 with measurement, so the known error doesn't cover it.", "The gradients are those of the magnetic state, whose order, uneven filling of the orbitals or slight distortion can give a site a gradient or an asymmetry that the structure's symmetry forbids. Where it makes a site's atoms differ, the largest is given. An NQR line leaves out the hyperfine field of that order, which would split it.", "The remaining notes are on the crystal's structure and ground state.", "A real form can lie above another if it is made at high pressure or temperature. DFT can also misrank two forms, as r²SCAN puts rutile above anatase, and hcp Co above bcc.", "In our tests on oxides, the gap in r²SCAN with a U missed measured ones by 0.5 eV on average, and was about as often too wide as too narrow.", "r²SCAN+U can choose the wrong magnetic order, or give one to a crystal that really has none."], "caution": "Some of these results are doubtful; see the notes after them.", "values": {"sites": {"Pb1": {"Vzz_1e21_V_per_m2": -16.1, "asymmetry": 0.67}, "Pb2": {"Vzz_1e21_V_per_m2": 6.76, "asymmetry": 0.93}, "Mn1": {"Vzz_1e21_V_per_m2": -1.64, "asymmetry": 0.17, "Vzz_axis": "towards a neighbouring O", "isotope": "55Mn", "quadrupole_coupling_size_MHz": 13.1, "highest_NQR_line_MHz": 3.91}, "Mn2": {"Vzz_1e21_V_per_m2": -1.2, "asymmetry": 0.39, "Vzz_axis": "at 34° to its shortest bond (to O)", "isotope": "55Mn", "quadrupole_coupling_size_MHz": 9.55, "highest_NQR_line_MHz": 2.78}, "O1": {"Vzz_1e21_V_per_m2": -8.57, "asymmetry": 0.12, "isotope": "17O", "quadrupole_coupling_size_MHz": 5.3, "highest_NQR_line_MHz": 1.59}, "O2": {"Vzz_1e21_V_per_m2": 9.24, "asymmetry": 0.06, "isotope": "17O", "quadrupole_coupling_size_MHz": 5.72, "highest_NQR_line_MHz": 1.72}, "O3": {"Vzz_1e21_V_per_m2": 8.99, "asymmetry": 0.04, "isotope": "17O", "quadrupole_coupling_size_MHz": 5.56, "highest_NQR_line_MHz": 1.67}, "O4": {"Vzz_1e21_V_per_m2": 9.25, "asymmetry": 0.04, "isotope": "17O", "quadrupole_coupling_size_MHz": 5.73, "highest_NQR_line_MHz": 1.72}, "O5": {"Vzz_1e21_V_per_m2": -8.33, "asymmetry": 0.13, "isotope": "17O", "quadrupole_coupling_size_MHz": 5.16, "highest_NQR_line_MHz": 1.54}}}, "structure": {"cell": {"a": 5.488, "b": 9.525, "c": 13.564, "beta": 91.44}, "sites": [["Pb", "4e", 0, 0.0049, 0.25], ["Pb", "8f", -0.0005, 0.3313, 0.5853], ["Mn", "4a", 0, 0, 0], ["Mn", "8f", 0.0121, 0.3368, 0.1566], ["O", "4e", 0, 0.4842, 0.25], ["O", "8f", 0.0361, 0.17, 0.0761], ["O", "8f", 0.2109, 0.0806, 0.9064], ["O", "8f", 0.2171, 0.4231, 0.4333], ["O", "8f", 0.2215, 0.2632, 0.2584]], "relaxed_in": "r²SCAN+U (U = 1.7 eV on Mn)", "starting_structure": "a calculated one from the Materials Project"}, "ground_state": {"method": "r²SCAN+U", "program": "dft", "energy_above_hull_meV_per_atom": 91, "magnetic_order": "antiferromagnetic"}, "notes_on_the_results": {"notes": ["By Löwdin's projections, Mn1's d orbitals hold 4.97 electrons, and dxy + dx²−y² − (dxz + dyz)/2 − dz² is −0.01, with z along the axis of Vzz; Mn2's d orbitals hold 5.02 electrons, and dxy + dx²−y² − (dxz + dyz)/2 − dz² is +0.01, with z along the axis of Vzz. These counts move charge from anions to cations, so they compare only between sites with like neighbours, and to about 0.03 electron. A positive imbalance makes Vzz more positive, but uneven p orbitals, which aren't counted, often outweigh it.", "Where the asymmetry is near 1, Vzz's sign and axis say little.", "The remaining notes are on the crystal's structure and ground state.", "The crystal lies 91 meV per atom above another structure of this formula, one from Alexandria in space group R-3.", "In rougher runs, whose k-points may differ, another magnetic order lies only 1.4 meV per Mn above the one that is given, and has a gap in r²SCAN+U that is about 0.3 eV narrower."]}, "run_times": {"this_property": ["r²SCAN+U single point with electric field gradients (30 atoms, 120 k-points, spin-polarised): 87 s on 16 vCPUs (AMD EPYC).", "r²SCAN+U single point (30 atoms, 120 k-points, spin-polarised): 94 s on 16 vCPUs (AMD EPYC).", "Together these used 48 vCPU-minutes."]}}